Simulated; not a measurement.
{"formula": "Ba8PtN2", "space_group": "C2/c", "property": "Bader charges", "method": {"name": "r²SCAN+rVV10, with Bader's analysis of an all-electron density by linearised augmented plane waves (LAPW), on the structure that was relaxed by PAW", "program": "The DFT code, after a first analysis in the DFT code", "known_error": "LAPW is used since a first analysis by PAW showed a very flat density between the atoms. There a small change of the density can create, remove or multiply the electrons outside the atoms, and the DFT code warns that even a small error or strain can change an atom's charge by over 1 e. We give no figure for LAPW's own error, and these values are for one functional, one volume and one k-mesh, and for its default basis. A larger basis can still change or remove a faint maximum."}, "notes": ["Sites are numbered by element in the order of the structure's list, and are given only where an element's atoms differ by 0.05 e or more.", "A Bader charge is not an oxidation state: in a salt it's usually smaller, and in an alloy it also counts how the atoms share the space.", "Our own script averages the atoms' charges, and gives any maximum of the density on a bond between two like atoms of a non-metal or metalloid to those atoms.", "Electrons between the atoms, as in an electride, count as an atom's unless the density has a maximum there.", "The values leave out spin–orbit coupling.", "The remaining notes are on the crystal's structure and ground state.", "r²SCAN+rVV10 can give a metal moments that are too large, or that the real one lacks, and can choose the wrong order."], "caution": "The crystal's structure or ground state is in some doubt; see the notes after the results.", "structure": {"cell": {"a": 20.216, "b": 9.997, "c": 14.116, "beta": 130.24}, "sites": [["Ba", "8f", 0.0713, 0.2195, 0.1797], ["Ba", "8f", 0.0992, 0.2351, 0.7208], ["Ba", "8f", 0.1566, 0.0547, 0.5249], ["Ba", "8f", 0.1343, 0.4602, 0.5188], ["Pt", "4e", 0, 0.9918, 0.25], ["N", "8f", 0.077, 0.2487, 0.5249]], "relaxed_in": "r²SCAN+rVV10", "starting_structure": "a calculated one from the Alexandria database"}, "values": {"mean_charges_e": {"Ba": 0.72, "Pt": -1.73, "N": -1.86}, "charges_of_unlike_sites_e": {"Ba1": 0.65, "Ba2": 0.84, "Ba3": 0.75, "Ba4": 0.63}, "mean_basin_volumes_Å3": {"Ba": 54.6, "Pt": 47.4, "N": 25.4}, "electrons_outside_the_atoms_per_formula_unit": 0.29}, "ground_state": {"method": "r²SCAN+rVV10", "program": "dft", "energy_above_hull_meV_per_atom": 71, "magnetic_order": "ferromagnetic", "kind_of_order_is_decided_in_this_method": false}, "notes_on_the_results": {"notes": ["The density has maxima away from the nuclei, whose 0.29 electrons per formula unit belong to no atom.", "Those maxima are faint: on the way to a nearby nucleus the density falls by at most 0.31%. The charges of a formula unit's atoms add up to the electrons outside the atoms, and so depend on them too.", "No other run in this record confirms LAPW's figures.", "The LAPW run was spin-polarised, and its cell of 22 atoms ended with an absolute magnetisation of 6.02 μB, for the first analysis's 6.02. Its warning lost_moment compares with the moments that it began with.", "The remaining notes are on the crystal's structure and ground state.", "The magnetic order is undecided, since a rougher run with opposed spins, which are slight within the atomic spheres, ended near or below parallel spins and wasn't followed up."]}, "run_times": {"this_property": ["r²SCAN+rVV10 single point with Bader charges, with its SCF unconverged (22 atoms, 96 k-points, spin-polarised): 19 min on 16 vCPUs (Intel Xeon).", "r²SCAN+rVV10 single point with Bader charges (22 atoms, 96 k-points, spin-polarised): 23 min on 32 vCPUs (Intel Xeon).", "r²SCAN+rVV10 all-electron LAPW single point with Bader charges (22 atoms, 96 k-points, spin-polarised): 62 min on 16 vCPUs (Intel Xeon).", "Together these used 34 vCPU-hours."]}}